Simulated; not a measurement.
{"formula": "Sc2Mg2Ni3", "space_group": "R-3m", "property": "optical response and colour of a metal", "method": {"name": "r²SCAN", "program": "dft", "known_error": "In our tests on 21 metals, its reflectance near 633 nm missed the measured one by 4 percentage points in the median, but by 19 to 28 in copper, TiN and AuAl₂, and in an earlier test by 38 in VN."}, "notes": ["The spectrum is that of independent particles, without local fields or spin–orbit coupling. The free electrons' damping isn't calculated, but taken as 0.1 eV. The transitions between bands are smeared by 0.1 eV, and their lifetimes, which would smooth peaks and dips, are left out.", "A reflectance is a flat surface's at normal incidence, and the colour is that of its mirror reflection in daylight. They and ε are means over polarisations. The film is free-standing and has that mean ε, and the sunlight is AM1.5G. The sphere is far smaller than the wavelength, and a value for a range is a mean over photon energy. The dip is the lowest clear local minimum from 390 to 750 nm, and its place is only rough.", "The lowest plasmon is taken as the first energy at which ε₁ rises through zero with an ε₂ under 2, or under 5 if that zero is sharp. The strongest peak of energy loss can lie far higher. Over 8 eV ε₁ often grazes zero, so the plasmon can be many eV wide, and another zero could have counted. Its energy hasn't been tested against measurement."], "structure": {"cell": {"a": 4.414, "c": 20.509}, "sites": [["Sc", "6c", 0, 0, 0.3834], ["Mg", "6c", 0, 0, 0.1309], ["Ni", "3a", 0, 0, 0], ["Ni", "6c", 0, 0, 0.2596]], "relaxed_in": "r²SCAN", "starting_structure": "a calculated one from the Alexandria database"}, "values": {"unscreened_plasma_energy_of_free_electrons_eV": 4.15, "least_unscreened_plasma_energy_over_polarisations_eV": 3.62, "polarisation_of_plasmon_and_onset": "across c", "lowest_plasmon_eV": 13.12, "interband_onset_eV": null, "reflectance_percent": {"450 nm": 43, "550 nm": 52, "633 nm": 58, "650 nm": 60}, "permittivity_at_633_nm": {"ε1": -6.5, "ε2": 14}, "dip_in_reflectance": {"wavelength_nm": 420, "reflectance_percent": 42}, "interband_ε2": {"0.5 eV": 50, "0.75 eV": 39, "1 eV": 46, "1.25 eV": 27, "1.5 eV": 22, "2 eV": 13, "3 eV": 10, "5 eV": 8.0}, "plasmonic_quality_−ε1/ε2_at_633_nm": 0.48, "colour_CIELAB": {"L*": 77, "a*": 1, "b*": 10, "C*": 10}, "sunlight_absorbed_by_an_opaque_piece_percent": 40, "daylight_through_a_10_nm_film_percent": 35, "width_of_hyperbolic_range_eV": 0.0, "absorption_of_a_small_sphere_in_water_um2_per_um3": {"400 to 700 nm": 22, "700 to 1350 nm": 5.2}, "mean_interband_ε2_from_800_to_2500_nm": 36}, "ground_state": {"method": "r²SCAN", "program": "dft", "energy_above_hull_meV_per_atom": 63, "magnetic_order": "none"}, "notes_on_the_results": {"notes": ["The free electrons' plasma energy is 4.15 eV (4.4 across c and 3.6 along c). The plasmon is given for light polarised across c, where the crystal conducts best. That polarisation's ε₁ first rises through zero at 2.52 eV, but with an ε₂ of 9.0 that is too damped to count as a plasmon. The lowest zero that is sharp, or has little loss, is the plasmon at 13.12 eV.", "Up to 8 eV, the mean ε₂ of the transitions between bands has a local peak of 12 at 3.5 eV. For light polarised across c, the ε₂ of the transitions between bands is already over 1 at 0.3 eV, the lowest energy that is looked at, so no onset is given. A clear window, in which it stays under 1 just above the plasmon, is looked for only where the plasmon lies under 5 eV.", "At 633 nm, by axis, ε is −4.5 + 11i across c and −10 + 19i along c. Depending on the polarisation, it reflects 54% across c and 65% along c, a contrast of 11 points.", "The absorption of a small sphere of it in water has no strong, clear peak between 0.5 and 5 eV, but rises to 66 μm² per μm³ by 5 eV. The sphere's plasmon needs ε₁ near −3.5 and a small ε₂.", "From 2.53 eV to 3.54 eV, ε₁ is negative for one polarisation and positive for another, and that is the widest of several such stretches. But to count as hyperbolic it has to be larger in size than ε₂ in both, and no such range is 0.05 eV wide. Within that stretch it comes nearest at 2.92 eV, where ε is 2.3 + 10i across c and −2.5 + 9.7i along c."]}, "run_times": {"this_property": ["r²SCAN single point with independent-particle optics (7 atoms, 500 k-points, 109 bands, k·p interpolation between the k-points): 55 s on 4 vCPUs (AMD EPYC)."]}}